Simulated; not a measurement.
{"material": "amorphous Si₈₇Zr₁₃ oxide", "nominal_atomic_percent": {"O": 66.67, "Si": 29.0, "Zr": 4.33}, "how_its_cells_were_made": "The learned potential PET-MAD-S 1.6 cooled 6 melts of about 100 atoms (starting temperature 4300 to 4500 K) at 94 to 99 K/ps, with its pressure corrected to DFT's, to 45% of their starting temperature, and then to 300 K in a few ps. VASP, in r²SCAN+rVV10 without spin, then relaxed each glass's atoms and volume at 0 K. Springs kept the hot anions from pairing. So fast a quench leaves more disorder than a real glass has, and the composition may really crystallise or unmix.", "cell": "Number 3 of 6. One cell's values scatter about the glass's.", "atoms_in_the_cell": {"O": 66, "Si": 29, "Zr": 4}, "structure": {"method": "A learned potential's quench, last relaxed in r²SCAN+rVV10 by our DFT code.", "cubic_cell_side_angstrom": 11.579, "positions_angstrom": {"O": [[1.42, 1.0, 11.25], [0.81, 10.55, 5.55], [10.45, 10.99, 1.09], [4.26, 5.52, 1.01], [8.01, 2.1, 11.38], [11.04, 5.55, 7.81], [2.44, 9.52, 7.19], [3.23, 3.51, 4.4], [5.14, 9.97, 0.72], [3.53, 0.39, 1.22], [8.07, 5.1, 7.2], [0.82, 4.5, 4.44], [5.94, 6.79, 7.32], [4.89, 5.1, 5.66], [8.82, 7.54, 3.72], [0.09, 10.14, 10.54], [9.61, 9.9, 5.11], [10.2, 5.25, 3.36], [6.5, 5.56, 2.35], [11.12, 9.19, 3.47], [6.18, 2.45, 9.57], [10.32, 7.36, 10.19], [5.84, 3.44, 3.97], [10.43, 2.81, 0.04], [1.82, 3.67, 6.71], [10.01, 6.41, 5.66], [0.86, 3.58, 9.64], [8.61, 9.76, 2.58], [4.22, 3.81, 10.48], [6.04, 7.35, 0.46], [11.41, 5.76, 0.31], [10.94, 2.76, 3.09], [1.31, 7.79, 11.05], [2.26, 3.78, 0.74], [8.02, 10.48, 0.15], [6.34, 9.17, 10.16], [9.26, 3.29, 9.21], [6.29, 4.98, 9.07], [1.4, 10.39, 1.21], [6.04, 1.06, 1.2], [5.29, 0.55, 7.91], [9.99, 0.93, 9.88], [4.88, 0.33, 10.54], [3.49, 7.26, 6.36], [6.44, 4.6, 11.52], [7.91, 5.06, 4.35], [7.26, 11.57, 9.46], [10.98, 8.43, 0.9], [7.59, 3.17, 2.22], [3.07, 0.34, 6.38], [3.82, 5.27, 8.02], [8.86, 9.47, 9.43], [10.16, 8.05, 7.68], [10.18, 3.56, 5.56], [8.04, 7.02, 8.96], [4.76, 2.43, 6.19], [1.31, 1.23, 2.28], [10.96, 0.25, 3.85], [1.16, 1.94, 4.81], [0.96, 0.05, 7.95], [2.63, 5.69, 10.52], [0.84, 7.45, 6.47], [2.26, 7.45, 8.68], [3.3, 2.08, 8.39], [8.46, 0.73, 2.02], [3.93, 8.11, 10.69]], "Si": [[9.37, 2.29, 10.5], [2.6, 7.31, 10.24], [7.5, 1.82, 1.32], [3.36, 4.67, 0.01], [5.89, 0.85, 9.38], [4.94, 0.03, 0.55], [5.34, 8.66, 11.33], [4.68, 3.61, 5.08], [2.25, 7.93, 7.14], [9.18, 6.09, 4.29], [9.34, 7.98, 9.07], [1.93, 0.36, 1.08], [4.53, 6.11, 6.85], [10.96, 6.89, 6.89], [11.55, 9.92, 0.58], [4.08, 1.34, 7.18], [11.38, 7.28, 11.4], [8.88, 10.88, 1.45], [10.88, 4.0, 4.14], [11.12, 10.41, 4.6], [0.31, 1.5, 3.49], [7.63, 10.18, 10.19], [5.85, 3.91, 10.15], [7.1, 6.0, 8.13], [9.48, 9.01, 3.7], [1.79, 3.41, 5.12], [6.99, 4.29, 3.23], [1.82, 10.95, 6.76], [5.86, 5.8, 0.91]], "Zr": [[9.73, 4.13, 7.44], [0.42, 3.93, 11.51], [2.52, 3.86, 8.53], [0.27, 0.32, 9.77]]}}, "density": {"method": "The volume that VASP's r²SCAN+rVV10 gave after the learned potential's quench.", "known_error": "It was 4% from the measured density (root mean square) in 45 oxide glasses and dense films.", "caution": "Some of these results are doubtful; see the notes after them.", "g_per_cm3": 2.39, "notes_on_the_results": {"caution": ["In this cell, 9.8% of the volume lies over 2.2 Å from any atom, where another cell of this glass has 3%. Such holes can put the density, the conductivity and the dielectric constants far under a dense film's."]}}, "thermal_conductivity": {"method": "Calculated by the harmonic theory of Allen and Feldman, in r²SCAN+rVV10 without spin, by our plane-wave PAW DFT code. That relaxed the cell's atoms again at its volume, to 0.003 eV/Å, and found its force constants by perturbation theory, at 500 eV and Γ. They were interpolated to 4×4×4 wavevectors, with the long-ranged forces of the Born charges. A mode's diffusivity sums its couplings to the others by the heat flux, and we gave that sum's delta function a Gaussian's standard deviation of 1.5 meV, which is four spacings of the lower half of the modes. The modes have Bose–Einstein statistics, and the structure is frozen at every temperature. Anharmonicity, the long free paths of sound waves, any electrons' heat and a film's interfaces are left out.", "known_error": "It usually reads low, and it failed its check on films. For about 55 bulk oxide glasses at room temperature, it gave a median 0.8 of the measured value, and 0.65 to 1.1 for eight in ten. About a quarter of those were measured as diffusivities, which we multiplied by our own heat capacities. For 19 oxide and nitride films the median was 0.8 too, but that range was 0.5 to 1.6, and it predicted the changes between one laboratory's films no better than assuming none. In–Zn and In–Ga–Zn oxides read 0.45 to 0.75, and no oxide of Hf or Zr could be checked. Other temperatures are nearly unchecked, and the cold values can be much lower still, as Si₃N₄'s was at 100 K.", "cautions": ["Some of these results are doubtful; see the notes after them."], "at_300_k_w_per_m_k": 0.782, "along_x_y_and_z_at_300_k_w_per_m_k": [0.853, 0.883, 0.609], "by_temperature_w_per_m_k": {"100 K": 0.402, "150 K": 0.549, "200 K": 0.652, "250 K": 0.726, "300 K": 0.782, "400 K": 0.86, "500 K": 0.909, "600 K": 0.942}, "notes_on_the_results": {"cautions": ["In this cell, some interpolated modes away from Γ are imaginary, and are left out.", "In this cell, halving or doubling the Gaussian changes the value at 100 K by 10%."]}}, "dielectric_response": {"method": "Perturbation theory in r²SCAN+rVV10 by our DFT code, on a shifted 2×2×2 mesh, with the ions' part from the harmonic modes at Γ. One soft mode can dominate that part in a cell.", "known_error": "These weren't themselves checked against measurements. In 356 oxide cells both constants were a median 2% above those of a method in VASP, whose static constant erred by about 25% against measured oxides. That one was 1.6 to 1.8 times too high for five of nine films with much La or Zr, and only 0.4 to 0.6 of the four highest measured constants, those of Nb₂O₅, SrTa₂O₆, LaLuO₃ and a bismuth borate.", "electronic_dielectric_constant": 2.25, "static_dielectric_constant": 4.39, "mean_born_charges_e": {"O": -1.66, "Si": 3.25, "Zr": 3.91}}, "run_times": ["r²SCAN+rVV10 relaxation, perturbation theory with a field and Allen–Feldman sums in our DFT code (99 atoms): 717 s on 16 vCPUs (AMD EPYC)."]}